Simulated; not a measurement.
{"formula": "Hf2ZrPt4Sb4", "space_group": "I-42m", "property": "piezoelectric response", "method": {"name": "r²SCAN, from the Berry phases and stresses of strained cells, the Born charges and the vibrations at Γ, at 0 K", "program": "dft", "known_error": "In our tests of r²SCAN on three crystals like wurtzite, d₃₃ was 2 to 20% from the measured one, and a soft crystal's coefficients, or those whose electrons' and atoms' parts largely cancel, can be much further off."}, "notes": ["The coefficients are the independent ones of one domain, in Voigt's notation, with x along a and y in the plane of a and b. e is for a held strain, and d for a free crystal. Both change sign in the inverted crystal.", "The values leave out spin–orbit coupling.", "The remaining notes are on the crystal's structure and ground state.", "The gap in r²SCAN is typically 20 to 30% too narrow, by our tests.", "With spin–orbit coupling a gap in r²SCAN is usually too narrow, so it needn't be nearer the real one than the gap without."], "caution": "Some of these results are doubtful; see the notes after them.", "values": {"largest_longitudinal_e_C_per_m2": 0.05, "largest_longitudinal_d_pC_per_N": 0.4, "largest_shear_d_pC_per_N": 1.0, "size_of_hydrostatic_d_pC_per_N": 0.0, "largest_longitudinal_g_mV_m_per_N": 2.7, "largest_thickness_coupling_k2_percent": 0.0, "largest_shear_thickness_coupling_k2_percent": 0.0, "largest_clamped_film_e31f_C_per_m2": 0.07, "largest_harvesting_figure_GPa": 0.03, "e_C_per_m2": {"e14": 0.04, "e36": 0.07}, "d_pC_per_N": {"d14": 0.6, "d36": 1.0}, "elastic_constants_GPa": {"C11": 185, "C12": 98.9, "C13": 96.8, "C33": 182, "C44": 59.7, "C66": 66.2}}, "structure": {"cell": {"a": 6.371, "c": 12.482}, "sites": [["Hf", "4d", 0, 0.5, 0.25], ["Zr", "2a", 0, 0, 0], ["Pt", "8i", 0.2358, 0.2358, 0.1321], ["Sb", "4c", 0, 0.5, 0], ["Sb", "4e", 0, 0, 0.2662]], "relaxed_in": "r²SCAN", "starting_structure": "a calculated one from the Open Quantum Materials Database"}, "ground_state": {"method": "r²SCAN", "program": "dft", "energy_above_hull_meV_per_atom": 0, "magnetic_order": "none"}, "notes_on_the_results": {"notes": ["The longitudinal e is largest in size along (x, y, z) = (0.58, 0.58, 0.58), at +0.05 C/m². Of that, −0.05 comes from the electrons with the atoms held, and +0.10 from the atoms' shifts, to which the vibration at 181 cm⁻¹ (39% Sb, 37% Hf, 13% Pt and 11% Zr, by kinetic energy) gives +0.11.", "A plate's most nearly longitudinal thickness vibration has a coupling k² of under 0.1%, however the plate is cut. A shear thickness vibration's k² is under 0.1% in any cut.", "In a film that its substrate holds in the plane, the transverse coefficient e₃₁,f, which is the charge on its faces for a stretch in the plane, is up to 0.07 C/m² in size, with the film's normal along c. With that normal, e₃₁,f is −0.07 C/m² for a stretch along (x, y, z) = (0.71, −0.71, 0.00), against +0.07 for one across that. Of the −0.07, +0.04 comes from the electrons with the atoms held, and −0.11 from the atoms' shifts, to which the vibration at 181 cm⁻¹ (39% Sb, 37% Hf, 13% Pt and 11% Zr, by kinetic energy) gives −0.28. The harvesting figure e₃₁,f²/ε is under 0.1 GPa.", "In size, the largest longitudinal d is 0.4 pC/N, along (x, y, z) = (0.58, 0.58, 0.58). The largest voltage coefficient g of a plate with electrodes on its faces, which is d over the free crystal's permittivity, both along its normal, is 2.7 mV m/N, along (x, y, z) = (0.58, 0.58, 0.58). The largest shear coefficient of any cut is 1.0 pC/N in size, with the field along c, and the shear in the plane normal to the field. The crystal isn't polar, so an equal pressure on all sides gives no polarisation.", "No total e here reaches 0.1 C/m², and two programs' values can differ by 0.02 C/m², so e and the figures that follow from it are rough."]}, "run_times": {"this_property": ["r²SCAN DFPT Γ-point phonons, permittivity and Born charges with their ground state (11 atoms, 75 k-points, further k-points of its own for the field's response): 86 s on 16 vCPUs (AMD EPYC).", "r²SCAN single point with Berry-phase polarisation, 3 runs (11 atoms, 6×6×6 k-mesh): 34 to 49 s each on 4 vCPUs (AMD EPYC), summing to 2.2 min.", "r²SCAN single point with Berry-phase polarisation, 2 runs (11 atoms, 6×6×6 k-mesh): 20 to 21 s each on 16 vCPUs (AMD EPYC).", "Together these used 43 vCPU-minutes."]}}